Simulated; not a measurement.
{"title": "Al(CH₃)₃(g) → Al(CH₃)₂* + CH₃*, at the two atoms of one dimer (bare Si and bare Si) on otherwise Cl-covered Si(001)-2×1", "sort": "dissociative adsorption", "process": "epitaxy on Si from the vapour, or its doping, pretreatment or contamination", "equation": "Al(CH₃)₃(g) → Al(CH₃)₂* + CH₃*", "surface": "Cl-covered Si(001)-2×1: rows of dimers, eight to a cell. Each dangling bond bears Cl, except at the reacting site. The site is the two atoms of one dimer (Si and Si), which are bare. What it costs to uncover a site isn't counted. In the equation, * marks a group on the surface.", "molecules": ["trimethylaluminium"], "series": [{"series": "dissociative adsorption, as the reaction changes (crystal: Si; face: (001)-2×1; cover of the other sites: Cl; at the two atoms of one dimer (bare Si and bare Si))", "what_changes": "the reaction", "here": "Al(CH₃)₃(g) → Al(CH₃)₂* + CH₃*"}, {"series": "dissociative adsorption, as the cover of the other sites changes (reaction: Al(CH₃)₃(g) → Al(CH₃)₂* + CH₃*; crystal: Si; face: (001)-2×1; at the two atoms of one dimer (bare Si and bare Si))", "what_changes": "the cover of the other sites", "here": "Cl"}], "method": {"slab": "The slab has 7 atomic layers, and was built at the bulk's r²SCAN+rVV10 lattice constants. Its lowest two layers are held, as is the underside's ending of H. The top's reconstruction and cover were chosen, and weren't tested against others. For this record DFT relaxed all but the 64 held atoms of the slab's 158 (Si₁₁₂H₃₂Cl₁₄), in a periodic cell of 15.37 by 15.37 Å at 90° (2.36 nm²) that is 27.5 Å high. Any DFT that went into making the slab beforehand, as for its lattice constants, was done in our DFT code, another plane-wave PAW code.", "dft": "Plane-wave PAW DFT in VASP 6.6.1, with a cutoff of 500 eV, the single k-point (0.25, 0.25), Gaussian smearing of 0.02 eV and a dipole correction. Each gas is one molecule in a box, at the same cutoff. The PAW datasets are VASP's Al, C_GW_new, Cl_h, H_GW and Si, whose projectors are applied in real space on slabs. Structures were converged on r²SCAN+rVV10's own forces, to 0.03 eV/Å unless a doubt says otherwise, by our optimiser, in which a learned potential only chooses the next point. Each energy is then a single point from a fresh start, with its total moment held at a whole number. Where a closed shell on a slab had orbitals that polarise easily, or a narrow gap, a start with opposed moments was tried too, and a triplet if that won, if the gap was narrow or, in r²SCAN+rVV10, if one atom had filled and empty levels close together. A molecule with a small gap was tried at other total moments. Other methods began from r²SCAN+rVV10's moments, and on a slab kept an open shell's total. The lowest state is given, and that search can miss a lower one. The values in HSE06-D3(BJ), rev-vdW-DF2 and RPBE are such single points on r²SCAN+rVV10's structures, and not those methods' own minima or saddles. RPBE has no dispersion term, so can put a state that dispersion binds, as it does a large adsorbed molecule, far too high. Short launches in RPBE start each run, seed its spins, and print the charges of r²SCAN+rVV10's orbitals, which they then hold still. Their energies and forces, of which VASP can warn, aren't used.", "search": "Paths were searched with the potential PET-MAD (PET-MAD-S 1.6, learned from r²SCAN without spin), with D3(BJ) added. From 2 choices of reacting atoms it relaxed 102 poses with the bonds half made, tried to climb from 9 of them to saddles, and drove the bonds from 10 other starts, and found 10 paths, repeats included. One of the lowest paths was then tried in DFT. A lower path, or another reaction altogether, may exist. Any barrier between the gas and the path's start wasn't searched for in DFT.", "clusters": "A value “on a cluster” is the slab's in HSE06-D3(BJ), plus the named method's less HSE06-D3(BJ)'s on C3H21AlSi9, which is cut from each structure around the reacting atoms, with H on its 12 cut bonds. A gas is its own cluster. Those runs are PySCF's, all-electron and scalar-relativistic (X2C), with density fitting and no counterpoise correction. The functionals are in x2c-TZVPPall with added diffuse functions, and the VV10 and rVV10 terms are evaluated on densities that were converged without them. Whatever the cluster leaves out, such as most of a molecule's binding by dispersion, stays the hybrid's. As a test of the cut, the change from r²SCAN+rVV10 to HSE06-D3(BJ) in the reaction energy differs by 0.00 eV between cluster and slab, or 0% of that value. In six other cases, ωB97M-V's values on a cluster lay a mean 0.07 eV (6%) from its values on the whole slab in our DFT code, mostly binding more, and 0.19 eV (25%) for one adsorption.", "zero_point_terms": "They are harmonic, from the vibrations of 19 atoms at and around the reacting bonds, with all the others held. Each is for r²SCAN+rVV10's own states, and needn't suit a method whose value is between others. DFT's are from central differences of 0.03 Å, which soften the turning of an X–H, so that a free H₂'s or HF's reads up to about 200i cm⁻¹. "}, "known_errors": ["This sort of step missed our check against measurements. Against 3 measured activation energies of hydrides' and HCl's sticking on Si(001) and Ge(001), with zero-point terms added and the lowest of our mechanisms for each, r²SCAN+rVV10 was off by 0.33 eV on average (98% of their mean size), and too low in each. On the same structures the error was 0.26 eV (77%) in HSE06-D3(BJ), 0.21 eV (62%) in rev-vdW-DF2, 0.19 eV (57%) in RPBE. An apparent activation energy of sticking is only a rough measure of the saddle's energy from the gas. These checks, and any counts of repeated searches, are from calculations in our DFT code, another code. On our DFT code's structures for 81 cases, VASP's barriers and energies differed from that code's by a mean 0.016 eV in r²SCAN+rVV10 (1.4% of their mean size), by 0.009 eV or less in HSE06-D3(BJ) and RPBE (under 1%), and by 0.031 eV in rev-vdW-DF2 (3%). In the 38 quickest of 64 cases that were repeated whole, r²SCAN+rVV10's values differed by a median 0.013 eV (1%). But three of those searches ended with another path or site, and had values up to fourfold, or 1.5 eV, apart.", "In 94 random steps of this kind, a second search with two to four times the tries found a path more than 0.1 eV lower, or one with no barrier, in 6, where barriers averaged 1.0 eV. Six slower ones hadn't ended, and neither search can find a mechanism that wasn't among its routes.", "In our DFT code, a finer k-mesh moved barriers and reaction energies by under 0.01 eV on average (under 1%), and by 0.17 eV at most.", "Energies are electronic ones, extrapolated to no smearing, with no zero-point, thermal or entropy terms and no spin–orbit coupling. They hold for this slab and coverage, and the slab's size wasn't varied for this case."], "reacting_bonds": {"site_and_mechanism": "Al(CH₃)₂ goes to a surface Si atom and CH₃ to the other", "bonds_to_form": ["Al159–Si12", "C160–Si11"], "bonds_to_break": ["Al159–C160"]}, "outcome": "No barrier was found along this path. DFT followed it downhill to the reacted state. It starts 0.23 eV below the reactants apart, with the gas's nearest atom 3.0 Å from one of the surface's.", "values": [{"quantity": "barrier from the path's start to its end", "definition": "No saddle was found, in r²SCAN+rVV10. The other methods didn't test that.", "eV": {"r²SCAN+rVV10": 0.0}}, {"quantity": "reaction energy", "definition": "The energy of the path's end less that of the reactants apart. It's negative where the step releases energy. The product is the minimum in which this path ends, and may not be the lowest.", "eV": {"r²SCAN+rVV10": -2.95, "HSE06-D3(BJ)": -3.04, "rev-vdW-DF2": -2.75, "RPBE": -1.72, "ωB97M-V on a cluster": -2.94}, "agreement": "The slab's 3 methods with dispersion agree on the sign, and span 0.29 eV, or 10% of r²SCAN+rVV10's value. RPBE, without dispersion, has the same sign as r²SCAN+rVV10.", "zero_point_term_to_add_eV": {"r²SCAN+rVV10": 0.12}}], "notes": ["HSE06-D3(BJ)'s exact exchange is on VASP's coarser grid (PRECFOCK = Fast). "], "states": {"about": "All of these are r²SCAN+rVV10's, unless a key names another method. An atom's number is its place in the cell, and a bonded neighbour is any atom within about 1.3 times the sum of the covalent radii, which at a saddle can be a mere contact. Energies count from the surface before the step, with any arriving gas far away. A slab's gap and edges are those of the whole thin slab at its k-points, surface states and underside included, so they aren't the material's own. Those points omit Γ, so they can overstate even the slab's gap, and serve only to compare states. Where a molecule has no bound empty level, its LUMO is a state of its box. The dipole is the whole cell's, and is positive where its positive end is on top. Bader's charges are left out where their basins were doubtful, and on a slab with covalent bonds between like atoms, where their signs can mislead. Hirshfeld's are on another scale, and are usually several times smaller. ", "in_order": [{"state": "the surface before the step", "is": "a minimum", "bonded_neighbours_Å": {"Si11": "Si12 2.30, Si27 2.38, Si23 2.38", "Si12": "Si11 2.30, Si28 2.33, Si24 2.33"}, "hirshfeld_charges_e": {"Si11": -0.05, "Si12": 0.1}, "gap_eV": {"r²SCAN+rVV10": 1.16, "HSE06-D3(BJ)": 1.56}, "band_edges_from_the_vacuum_eV": {"r²SCAN+rVV10": {"highest_filled": -6.06, "lowest_empty": -4.9}, "HSE06-D3(BJ)": {"highest_filled": -6.31, "lowest_empty": -4.75}}, "dipole_e_Å": -1.1}, {"state": "the arriving gas", "is": "a molecule of AlC₃H₉", "lengths_Å": {"Al159–C160": 1.95}, "bonded_neighbours_Å": {"Al159": "C168 1.95, C160 1.95, C164 1.95", "C160": "H162 1.09, H163 1.09, H161 1.10, Al159 1.95"}, "hirshfeld_charges_e": {"Al159": 0.58, "C160": -0.28}, "homo_lumo_gap_eV": {"r²SCAN+rVV10": 5.74, "HSE06-D3(BJ)": 6.4}}, {"state": "the path's start", "is": "no minimum, but the point from which DFT's free relaxation began, as the potential's search placed it", "energy_eV": -0.23, "lengths_Å": {"Al159–Si12": 4.83, "C160–Si11": 5.0, "Al159–C160": 1.95}}, {"state": "the path's end", "is": "a minimum", "energy_eV": -2.95, "lengths_Å": {"Al159–Si12": 2.5, "C160–Si11": 1.88, "Al159–C160": 3.9}, "bonded_neighbours_Å": {"Si11": "C160 1.88, Si27 2.36, Si23 2.36, Si12 2.43", "Si12": "Si28 2.37, Si24 2.38, Si11 2.43, Al159 2.50", "Al159": "C164 1.94, C168 1.95, Si12 2.50", "C160": "H163 1.09, H162 1.09, H161 1.09, Si11 1.88"}, "hirshfeld_charges_e": {"Si11": 0.12, "Si12": -0.05, "Al159": 0.45, "C160": -0.21}, "gap_eV": {"r²SCAN+rVV10": 1.83, "HSE06-D3(BJ)": 2.28}, "dipole_e_Å": -0.77}]}, "structures": {"about": "Positions in Å of the reacting groups and the atoms that hold them, with the vacuum along +z. The slab is periodic in its plane, so two bonded atoms may be printed a cell apart. The minima and saddles are r²SCAN+rVV10's.", "the path's start": "Si11 8.76 7.69 14.55; Si12 10.96 7.69 15.23; Si23 7.78 5.73 13.76; Si24 11.42 5.83 13.80; Si27 7.78 9.65 13.76; Si28 11.41 9.55 13.81; Al159 10.06 7.57 19.97; C160 8.59 8.75 19.44; H161 8.28 9.34 20.31; H162 8.88 9.47 18.66; H163 7.70 8.21 19.10; C164 11.91 8.10 19.70; H165 12.29 8.59 20.60; H166 12.58 7.25 19.51; H167 12.04 8.82 18.88; C168 9.64 5.90 20.90; H169 9.52 5.07 20.18; H170 10.43 5.59 21.60; H171 8.70 5.95 21.46", "the path's end": "Si11 8.39 7.69 15.04; Si12 10.82 7.69 15.13; Si23 7.80 5.79 13.77; Si24 11.41 5.82 13.79; Si27 7.80 9.58 13.75; Si28 11.42 9.57 13.80; Al159 11.37 7.62 17.57; C160 7.57 7.74 16.72; H161 6.49 7.90 16.60; H162 7.96 8.56 17.32; H163 7.71 6.80 17.26; C164 12.69 8.71 18.47; H165 12.16 9.34 19.20; H166 13.38 8.08 19.05; H167 13.29 9.37 17.84; C168 10.19 6.53 18.67; H169 9.60 5.78 18.14; H170 10.78 6.01 19.43; H171 9.49 7.18 19.21"}, "run_times": ["relaxations with the learned potential PET-MAD and D3(BJ) (158 atoms): 81 s on 8 vCPUs (AMD EPYC).", "search for the step's paths with the learned potential PET-MAD and D3(BJ) (171 atoms): 2,945 s on 16 vCPUs (AMD EPYC).", "single points of a molecule or a capped cluster in HSE06-D3(BJ), ωB97M-V, r²SCAN+rVV10, in a triple-zeta basis, in PySCF, 2 runs (13 to 21 atoms): 75 to 284 s each on 8 vCPUs (AMD EPYC, Intel Xeon).", "single points of a molecule or a capped cluster in HSE06-D3(BJ), ωB97M-V, r²SCAN+rVV10, in a triple-zeta basis, in PySCF (34 atoms): 431 s on 16 vCPUs (Intel Xeon)."]}